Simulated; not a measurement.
{"formula": "GeSe2", "space_group": "Fdd2", "property": "vacancy", "of": {"defect": "Ge vacancy", "site": ["Ge", "16b", 0.1235, 0.1383, -0.0163], "charge": 0}, "method": {"name": "r²SCAN+rVV10 supercell, relaxed in a fixed cell", "program": "dft", "known_error": "In 25 pure metals the vacancy's energy was 0.3 eV from the measured one on average and up to 1.1 eV off, and five vacancies other than O's in compounds with a gap were 0.2 to 1.1 eV too low; no alloy or metallic compound was checked, and of magnetic compounds only two oxides, whose O vacancies were 0.3 and 0.9 eV too high."}, "notes": ["It is in a supercell of 72 atoms that repeats every 12.4 Å.", "In the compound the chemical potential of Ge is at most its element's, and wherever it is lower, the vacancy costs less by as much.", "Only the neutral defect was calculated, though in a crystal with a gap a charged one may cost less.", "An element's sites are numbered in the order in which the structure lists them.", "The remaining notes are on the crystal's structure and ground state.", "The gap in r²SCAN+rVV10 is typically 20 to 30% too narrow, by our tests."], "caution": "The crystal's structure or ground state is in some doubt; see the notes after the results.", "structure": {"cell": {"a": 12.382, "b": 23.671, "c": 7.163}, "sites": [["Ge", "8a", 0, 0, 0], ["Ge", "16b", 0.1235, 0.1383, -0.0163], ["Se", "16b", 0.0484, 0.0746, 0.2051], ["Se", "16b", 0.0579, 0.1288, 0.6748], ["Se", "16b", 0.0866, 0.2306, 0.0891]], "relaxed_in": "r²SCAN+rVV10", "starting_structure": "a calculated one from the Materials Project"}, "values": {"formation_energy_with_its_atom_put_in_its_element_eV": 1.64, "element_as": "Ge (space group Fd-3m)", "change_of_net_moment_muB": 0.0}, "ground_state": {"method": "r²SCAN+rVV10", "program": "dft", "energy_above_hull_meV_per_atom": 11, "magnetic_order": "none"}, "notes_on_the_results": {"notes": ["Of the sites that DFT relaxed, the cheapest is Ge2. With no atom moved, it would take 5.47 eV in a run without spin, and perhaps far less with spin.", "Relaxing moves the nearest atoms: 4 Se by between 0.80 Å inwards and 0.05 Å outwards. That counts only the distance from the site, and the whole move is up to 1.24 Å. The distances that shorten by 0.4 Å or more, to under 3.6 Å, are 2 Se–Se from 3.98 to 2.35 Å, 1 Ge–Se from 4.11 to 3.29 Å, 2 Ge–Se from 3.90 to 3.38 Å and 2 Se–Se from 3.83 to 3.39 Å. Further out, 2 Se move by 0.6 to 0.9 Å.", "The crystal's gap in r²SCAN+rVV10 is 1.83 eV, and the vacancy leaves no level deep in it, and no free electrons or holes. Its filled levels lie up to about 0.1 eV above the valence band.", "A learned potential (PET-OMat) gave DFT its first guesses. It also pushed the atoms around this vacancy to look for other minima, and the lowest that it reached in that way led DFT to the form that counts. Such a search can miss a still lower one. From the undistorted crystal, DFT reached the same energy. 12 further starting structures for DFT had a new bond or two between the vacancy's anions. Those gave no clearly lower form. Also relaxed: Ge1 from a pushed guess, 0.47 eV higher (its largest move is Se's 1.41 Å, its shortest new contact is Se–Se at 2.36 Å and its highest filled level lies about 0.3 eV above the valence band); Ge1 from its first guess, 0.51 eV higher (its largest move is Se's 0.93 Å, its shortest new contact is Se–Se at 2.37 Å and its highest filled level lies about 0.3 eV above the valence band); Ge2 from a starting structure with bonded anions, 0.58 eV higher (its largest move is Se's 1.99 Å and its shortest new contact is Se–Se at 2.34 Å); Ge2 from a starting structure with bonded anions, 0.66 eV higher; Ge2 from its first guess, 0.68 eV higher; Ge1 from a starting structure with bonded anions, 0.91 eV higher; Ge1 from a starting structure with bonded anions, 1.20 eV higher; Ge2 from a starting structure with bonded anions, 1.20 eV higher; Ge1 from a starting structure with bonded anions, 2.11 eV higher.", "The remaining notes are on the crystal's structure and ground state.", "The crystal lies 11 meV per atom above another structure of this formula, one from the Materials Project in space group I-42d."]}, "run_times": {"this_property": ["The learned potential PET-OMat, relaxations of a supercell with a vacancy (71 atoms, 2 defect positions): 2.5 min on 16 vCPUs (AMD EPYC).", "r²SCAN+rVV10 relaxation in a fixed cell, 20 runs (4 k-points): from 53 s (71 atoms, 5 steps) to 4.5 min (71 atoms, 21 steps) on 16 vCPUs, summing to 46 min.", "r²SCAN+rVV10 single point, 41 runs (71 atoms): from 40 s (4 k-points) to 94 s (4 k-points, spin-polarised) on 16 vCPUs (AMD EPYC), summing to 47 min.", "r²SCAN+rVV10 single point, 2 runs (18 atoms): 13 s (16 k-points) and 36 s (48 k-points) on 4 vCPUs (AMD EPYC).", "Together these used 25 vCPU-hours.", "Its runs, timed or not, include those on the perfect crystal, but not any shared ones behind its element's energy."]}}